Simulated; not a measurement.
{"material": "amorphous Sb₃₁Ge₂₈Te₂₆Se₁₅", "family": "selector and phase-change alloys", "design": {"base": "Sb", "second": "Ge", "second_percent": 28, "third": "Te", "third_percent": 26, "fourth": "Se", "fourth_percent": 15}, "nominal_atomic_percent": {"Ge": 28.0, "Sb": 31.0, "Se": 15.0, "Te": 26.0}, "method": "One cell of this glass, which learned potentials quenched from the melt and DFT then relaxed. One cell's values scatter about the glass's. The melts were cooled under a load, which was chosen to bring six trial glasses near their measured densities. So fast a quench leaves more disorder than a real glass has, and the composition may really crystallise or unmix. The cells were relaxed in r²SCAN+rVV10 at one k-point, without spin, first by VASP and then more tightly by our DFT code, which moved this cell's atoms by up to 0.07 Å. The density, the neighbours, the spectrum and HSE06's levels are our DFT code's, of the cells as it left them. The moduli, the formation energy and any dielectric constant are VASP's, of the cells as VASP had left them. A cell counts as relaxed if no force is over 0.15 eV/Å. A learned potential proposes how the ions follow a strain or a field, and directions in which it slides are pinned. That can leave one cell's modulus a fifth too high. The moduli are Voigt's averages, an upper bound. Neighbours are counted within 0.4 Å of the sum of their covalent radii but not across four-membered rings, and their means are over the atoms. The mean bond length averages each kind of bond's median. The formation energy is from the elements' crystals and molecules, whose runs had their own cutoff and k-meshes, with no correction. The electrons' responses are plain r²SCAN's. The spectrum is our DFT code's, of independent electrons on a 2×2×2 mesh, with the empty bands raised by HSE06's shift. Tauc's line is fitted where α is 100,000 to 400,000 per cm. The index is at 1550 nm, from that spectrum alone. The index leaves out the defects' absorption, below the Tauc gap or under 0.25 eV in r²SCAN. A nearly gapless cell's index can be a fifth from the others'. In plain r²SCAN this cell's gap is 0.30 eV at Γ, but 0.12 eV on the spectrum's mesh, so a gap at Γ overstates its band gap.", "check_against_measurements": {"summary": "Against measurements on chalcogenide films and glasses, this method's mean error, and its root-mean-square error in a change, were: density 3% low and 4% (32 cases, and 1 with no value); Young's modulus 14% low and 20% (32 cases); index 7% high and 11% (18 cases); dielectric constant κ 4% high and 24% (8 cases, and 2 with no value); Tauc gap 22% low and 29% (27 cases). Over amorphous materials of all sorts, they were 1% high and 2% for 50 bond lengths, and 1% high and 13% for 53 coordination numbers. Between like materials the Tauc gap did no better than predicting no change. There were too few cases to judge dielectric constant κ. No formation energy or thermal conductivity was compared. The check didn't have our DFT code's relaxation, spectra and levels, so the errors with those are untested.", "properties": {"density": {"bar": "met", "least_change_taken_as_resolved": "10%"}, "Young's modulus": {"bar": "missed, with an error in a change of 20%, against a bar of 13% and 44% for predicting no change", "least_change_taken_as_resolved": "22%"}, "refractive index": {"bar": "missed, with an error in a change of 11%, against a bar of 3.5% and 22% for predicting no change", "least_change_taken_as_resolved": "13%"}, "mean bond length": {"bar": "missed, with an error in a change of 2.7% among films, against a bar of 2% and 22% for predicting no change", "least_change_taken_as_resolved": "4%"}, "mean coordination number": {"bar": "missed, with an error in a change of 13% (15% among films), against a bar of 10% and 69% for predicting no change", "least_change_taken_as_resolved": "17%"}}, "failed": {"Tauc gap, between like materials": "an error in a change of 29%, against a bar of 9% and 24% for predicting no change"}}, "atoms_in_the_cell": {"Ge": 27, "Sb": 30, "Se": 15, "Te": 25}, "density_g_per_cm3": 5.62, "youngs_modulus_gpa": null, "mean_coordination": 2.907, "mean_bond_length_angstrom": 2.699, "formation_energy_ev_per_atom": 0.006, "refractive_index": null, "tauc_gap_ev": 0.49, "bulk_modulus_gpa": null, "shear_modulus_gpa": null, "hse06_gap_between_levels_at_gamma_ev": 0.454, "failures": ["It gave no response to a field. As VASP had left it, its gap in r²SCAN is under 0.25 eV on the spectrum's finer mesh, which is too narrow for a finite field, and its response is left out."], "structure_from_the_learned_potential": {"cubic_cell_side_angstrom": 14.308, "positions_angstrom": {"Ge": [[1.64, 6.525, 7.911], [5.777, 5.975, 1.89], [8.476, 1.812, 10.237], [8.276, 9.947, 8.137], [4.196, 7.086, 5.123], [1.252, 3.566, 12.75], [10.717, 1.133, 13.049], [2.461, 0.551, 11.106], [4.923, 8.252, 1.623], [6.338, 12.374, 6.193], [4.111, 9.046, 6.677], [13.432, 9.909, 0.65], [13.649, 0.452, 11.839], [2.003, 13.989, 0.426], [4.684, 1.783, 8.918], [1.286, 6.912, 0.815], [10.59, 10.788, 7.645], [2.53, 9.803, 13.18], [7.211, 3.286, 6.861], [3.728, 10.655, 9.27], [0.739, 9.251, 11.606], [3.624, 3.526, 13.395], [11.348, 10.032, 3.837], [7.912, 5.592, 0.708], [5.315, 14.168, 2.804], [0.604, 6.433, 4.376], [0.123, 5.654, 13.302]], "Sb": [[3.958, 3.899, 1.75], [9.414, 11.74, 11.361], [12.614, 5.148, 5.469], [11.772, 5.341, 13.51], [13.72, 13.746, 2.821], [9.785, 6.08, 8.167], [3.605, 0.509, 4.922], [6.647, 6.174, 4.39], [11.735, 12.112, 9.683], [11.951, 3.905, 1.719], [5.183, 4.587, 11.451], [8.156, 7.874, 9.744], [11.801, 3.198, 11.61], [10.652, 7.263, 5.604], [12.2, 7.094, 9.407], [3.333, 4.106, 9.206], [12.381, 0.56, 5.226], [9.689, 9.234, 0.158], [7.542, 11.153, 14.128], [13.86, 12.978, 6.808], [8.429, 2.368, 3.178], [9.252, 4.293, 10.915], [9.523, 5.088, 2.786], [9.129, 0.313, 8.043], [1.423, 0.898, 7.14], [6.314, 10.507, 2.354], [4.014, 7.666, 13.517], [12.401, 8.877, 7.167], [1.016, 2.614, 10.224], [6.234, 9.28, 12.345]], "Se": [[8.283, 7.232, 13.34], [10.143, 9.123, 10.927], [6.234, 1.09, 7.267], [11.968, 13.402, 12.945], [3.129, 8.196, 3.241], [1.387, 4.891, 2.147], [4.469, 12.509, 1.311], [1.11, 13.067, 11.833], [3.739, 13.94, 9.324], [11.606, 0.312, 9.0], [14.192, 2.427, 5.735], [8.637, 0.306, 12.147], [6.095, 2.096, 10.859], [12.929, 9.686, 12.622], [13.57, 5.286, 7.948]], "Te": [[6.861, 9.678, 5.959], [5.997, 3.451, 4.58], [7.242, 11.94, 9.515], [1.049, 8.583, 6.173], [1.037, 6.705, 11.098], [1.796, 1.144, 2.863], [4.206, 11.361, 11.957], [6.422, 1.756, 1.208], [0.034, 1.777, 14.191], [0.992, 10.385, 9.303], [9.736, 2.693, 6.54], [3.745, 12.079, 5.513], [11.577, 11.543, 1.575], [7.509, 13.255, 3.86], [13.252, 7.68, 2.027], [10.368, 12.079, 5.399], [1.551, 10.801, 1.075], [6.336, 5.302, 8.149], [7.94, 3.54, 13.416], [10.734, 1.328, 1.395], [0.271, 11.582, 4.396], [2.566, 5.035, 5.733], [4.026, 0.917, 13.258], [4.334, 7.983, 9.13], [8.864, 8.88, 2.843]]}}, "structure_relaxed_by_dft": {"cubic_cell_side_angstrom": 14.344, "positions_angstrom": {"Ge": [[1.42, 6.205, 7.737], [5.758, 5.98, 1.921], [8.514, 1.72, 10.274], [8.299, 9.845, 8.201], [4.151, 6.945, 5.243], [1.297, 3.75, 12.789], [10.864, 1.132, 13.054], [2.562, 0.627, 11.181], [4.876, 8.26, 1.67], [6.31, 12.398, 6.263], [4.027, 8.951, 6.845], [13.424, 10.076, 0.702], [13.782, 0.518, 11.906], [2.258, 13.961, 0.568], [4.706, 1.849, 8.891], [1.241, 7.108, 0.647], [10.663, 10.696, 7.77], [2.576, 9.962, 13.218], [7.298, 3.334, 6.938], [3.763, 10.678, 9.317], [0.733, 9.502, 11.646], [3.684, 3.678, 13.429], [11.25, 9.895, 3.787], [7.871, 5.575, 0.668], [5.341, 14.327, 2.905], [0.578, 6.462, 4.203], [0.088, 5.849, 13.178]], "Sb": [[3.929, 3.974, 1.736], [9.58, 11.576, 11.466], [12.547, 5.188, 5.187], [11.771, 5.425, 13.293], [13.759, 13.714, 2.703], [9.689, 6.05, 8.034], [3.447, 0.567, 5.156], [6.634, 6.186, 4.433], [11.826, 12.105, 9.754], [12.058, 4.177, 1.551], [5.294, 4.671, 11.49], [8.216, 7.78, 9.853], [11.954, 3.172, 11.553], [10.876, 7.434, 5.693], [12.178, 6.372, 9.462], [3.43, 4.227, 9.222], [12.255, 0.372, 5.021], [9.599, 9.263, 0.236], [7.461, 11.189, 14.298], [13.721, 12.883, 6.678], [8.609, 2.443, 3.176], [9.382, 4.181, 10.838], [9.566, 5.188, 2.697], [9.138, 0.253, 8.053], [1.175, 0.79, 7.098], [6.23, 10.504, 2.463], [4.002, 7.761, 13.555], [12.466, 8.64, 7.668], [1.146, 2.748, 10.327], [6.224, 9.396, 12.405]], "Se": [[8.259, 7.259, 13.386], [10.312, 9.037, 10.84], [6.312, 1.123, 7.29], [12.126, 13.453, 13.022], [3.156, 8.239, 3.394], [1.46, 5.025, 1.915], [4.443, 12.687, 1.33], [1.22, 13.189, 11.942], [3.748, 14.047, 9.31], [11.614, 0.247, 9.021], [13.995, 2.277, 5.615], [8.769, 0.276, 12.213], [6.124, 2.142, 10.833], [12.953, 9.822, 12.712], [13.486, 4.854, 7.744]], "Te": [[6.711, 9.653, 6.102], [6.163, 3.44, 4.606], [7.459, 11.96, 9.59], [0.621, 8.457, 6.196], [0.922, 6.991, 10.986], [1.782, 1.13, 2.94], [4.284, 11.516, 11.974], [6.608, 1.795, 1.234], [0.065, 1.939, 14.202], [1.042, 10.61, 9.339], [9.856, 2.789, 6.789], [3.732, 12.14, 5.488], [11.453, 11.602, 1.617], [7.55, 13.247, 3.964], [13.215, 7.726, 1.957], [10.339, 11.859, 5.458], [1.555, 10.843, 1.123], [6.358, 5.438, 8.069], [8.026, 3.514, 13.416], [10.957, 1.508, 1.358], [0.259, 11.577, 4.326], [2.52, 4.835, 5.6], [4.109, 1.052, 13.328], [4.287, 7.977, 9.348], [8.709, 8.853, 2.902]]}}, "structure_as_vasp_had_left_it": {"cubic_cell_side_angstrom": 14.353, "positions_angstrom": {"Ge": [[1.428, 6.194, 7.748], [5.762, 5.993, 1.92], [8.522, 1.718, 10.281], [8.3, 9.855, 8.207], [4.154, 6.95, 5.245], [1.303, 3.749, 12.79], [10.873, 1.133, 13.066], [2.569, 0.623, 11.186], [4.872, 8.275, 1.666], [6.319, 12.407, 6.264], [4.01, 8.964, 6.841], [13.434, 10.085, 0.704], [13.787, 0.508, 11.902], [2.209, 14.007, 0.546], [4.71, 1.842, 8.892], [1.246, 7.113, 0.643], [10.671, 10.698, 7.779], [2.576, 9.968, 13.223], [7.301, 3.339, 6.942], [3.767, 10.687, 9.32], [0.729, 9.512, 11.65], [3.691, 3.679, 13.436], [11.246, 9.879, 3.786], [7.877, 5.585, 0.666], [5.336, 14.33, 2.903], [0.593, 6.464, 4.2], [0.088, 5.85, 13.182]], "Sb": [[3.935, 3.972, 1.742], [9.586, 11.589, 11.479], [12.563, 5.179, 5.186], [11.773, 5.43, 13.298], [13.762, 13.719, 2.714], [9.692, 6.055, 8.035], [3.456, 0.575, 5.16], [6.648, 6.199, 4.436], [11.842, 12.111, 9.762], [12.069, 4.189, 1.561], [5.302, 4.679, 11.495], [8.213, 7.786, 9.866], [11.964, 3.172, 11.554], [10.895, 7.437, 5.691], [12.185, 6.37, 9.471], [3.434, 4.228, 9.219], [12.251, 0.367, 5.041], [9.611, 9.275, 0.242], [7.465, 11.2, 14.292], [13.732, 12.883, 6.693], [8.614, 2.443, 3.184], [9.386, 4.189, 10.841], [9.57, 5.198, 2.706], [9.147, 0.251, 8.054], [1.181, 0.79, 7.116], [6.208, 10.546, 2.453], [3.99, 7.751, 13.561], [12.483, 8.642, 7.677], [1.143, 2.74, 10.322], [6.231, 9.383, 12.407]], "Se": [[8.278, 7.265, 13.388], [10.319, 9.049, 10.838], [6.323, 1.117, 7.291], [12.133, 13.455, 13.037], [3.148, 8.242, 3.393], [1.458, 5.026, 1.912], [4.433, 12.686, 1.332], [1.23, 13.192, 11.971], [3.752, 14.042, 9.313], [11.627, 0.249, 9.027], [13.996, 2.274, 5.638], [8.776, 0.274, 12.224], [6.128, 2.139, 10.839], [12.954, 9.824, 12.721], [13.492, 4.845, 7.752]], "Te": [[6.713, 9.657, 6.101], [6.163, 3.446, 4.606], [7.46, 11.979, 9.594], [0.644, 8.458, 6.207], [0.912, 6.998, 10.982], [1.771, 1.149, 2.955], [4.295, 11.518, 11.983], [6.605, 1.796, 1.234], [0.075, 1.929, 14.21], [1.039, 10.628, 9.345], [9.863, 2.8, 6.79], [3.733, 12.147, 5.495], [11.459, 11.609, 1.621], [7.557, 13.247, 3.952], [13.224, 7.732, 1.963], [10.352, 11.863, 5.461], [1.558, 10.862, 1.124], [6.358, 5.447, 8.077], [8.029, 3.514, 13.428], [10.969, 1.51, 1.367], [0.272, 11.581, 4.334], [2.527, 4.828, 5.598], [4.117, 1.046, 13.339], [4.278, 7.976, 9.346], [8.704, 8.866, 2.907]]}}, "notes_on_the_results": {"why_null": "Values of refractive_index that aren't known to be sound are left out. Values of youngs_modulus_gpa, bulk_modulus_gpa and shear_modulus_gpa that aren't known to be sound are left out."}, "run_times": ["melt and quench on a learned NEP in LAMMPS, and an anneal on PET-MAD-S 1.6, 6 runs (97 to 103 atoms): 791 to 1,046 s each on 4 vCPUs (AMD EPYC, Intel Xeon).", "r²SCAN+rVV10 relaxation in our DFT code, 6 runs (97 to 103 atoms): 81 to 257 s each on 8 vCPUs (AMD EPYC).", "r²SCAN optical spectrum and HSE06 levels in our DFT code, 6 runs (97 to 103 atoms): 116 to 277 s each on 16 vCPUs (AMD EPYC, Intel Xeon)."]}